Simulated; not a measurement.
{"formula": "GaAlAs2", "space_group": "P-4m2", "property": "a dopant's or impurity's charge states, levels and formation energy", "of": {"defect": "Cd on Ga's site"}, "series": ["Guests on Ga's site in GaAlAs2 (P-4m2)", "Cd on Ga's site in different crystals"], "results": {"r²SCAN": {"method": {"name": "r²SCAN supercell at one k-point, searched from several starting structures in PBEsol, corrected for its size, and set against HSE06's band edges, with the energies of the states that are stable or nearly so from a larger supercell of 96 atoms at four k-points", "program": "VASP 6.6.1 for the supercells and the alignment of the band edges, and our DFT code for the host's permittivities, gap in HSE06 and competing phases, with our own scripts for the search, the relaxations and the size correction", "known_error": "As it's run here, 23 levels of single acceptors were 0.20 eV from measured ones on average, or 48% of their mean depth, and mostly too deep. It gave no value for 1 more, which may be the harder ones. The tests of the method as it's run here weren't blind: the calculation, and our rules for which values count, were refined after results on those cases had been seen, though nothing was fitted to them. With earlier builds and no larger supercell, a blind test missed our pass mark on 15 acceptors, whose depths were 0.20 eV from measured ones on average (75% of the mean depth), and mostly too large. Formation energies were checked only for 8 interstitial 3d metals in Si, and were 0.43 eV (16%) from measured ones on average, and mostly too low.", "formation_energies": "They are VASP's, all lowered by 0.01 eV, which is our DFT code's difference from it on single points at a charge of −1, each with its own elements. That is because VASP's PAW files here are lighter."}, "values": {"host_band_gap_in_HSE06_eV": 1.85, "stable_charges": [0, -1], "transition_levels": [{"charges": "0/-1", "rests_on": "a hydrogen-like model with r²SCAN's band mass", "above_valence_band_eV": 0.04, "below_conduction_band_eV": 1.81, "kind": "shallow acceptor"}], "formation_energy_with_fermi_level_at_valence_band_top_eV": {"0": 1.11, "-1": 1.15}, "formation_energy_with_fermi_level_in_mid_gap_eV": 0.22, "growth_for_these_energies": {"favours_the_defect": "most", "chemical_potentials_from_elements_at_0_K_eV": {"Cd": -0.23, "Ga": -0.8}, "in_equilibrium_with": ["solid CdAs₂ from the Materials Project", "solid Cd₃As₂ from the Materials Project", "solid GaAs from the Materials Project"]}}, "bader_charges": {"method": "Bader's partition of r²SCAN's density in our DFT code, on VASP's structures and spins, in units of e. They are usually much smaller than formal charges.", "by_the_cell's_charge": {"−1": {"guest": 0.53, "atom_that_it_replaces": 0.79, "nearest_neighbours": [{"element": "As", "count": 4, "mean_charge": -1.53, "in_the_perfect_crystal": -1.45}]}}}, "second_code": {"method": "Our DFT code repeated the stable states in r²SCAN as single points on VASP's structures and spins, with its own PAW files and its own energies of the elements. It then searched each for a lower electronic state, with the spin free and the atoms held. The structures, the band edges, any change in a larger supercell and any hydrogen-like estimate are taken from the first calculation, so those aren't checked.", "formation_energy_from_the_elements_in_mid_gap": {"VASP_eV": 0.8, "dft_eV": 0.79, "difference_as_percent": -1.0}, "search_by_charge": {"−1": "It found no state more than 0.05 eV lower."}}}, "HSE06": {"method": {"name": "HSE06 supercell at one k-point, with the atoms relaxed from where r²SCAN left them after a search in PBEsol, and corrected for its size, with r²SCAN's changes of energy in a larger supercell of 96 atoms at four k-points", "program": "Our DFT code, after the semilocal runs in VASP 6.6.1, with our own scripts for the search, the relaxations and the size correction", "known_error": "As it's run here, 22 levels of single acceptors were 0.12 eV from measured ones on average, or 29% of their mean depth. It gave no value for 2 more, which may be the harder ones. The tests of the method as it's run here weren't blind: the calculation, and our rules for which values count, were refined after results on those cases had been seen, though nothing was fitted to them."}, "values": {"host_band_gap_eV": 1.85, "stable_charges": [0, -1], "transition_levels": [{"charges": "0/-1", "above_valence_band_eV": 0.28, "below_conduction_band_eV": 1.56, "doubt": "Its hole may be widely spread, which in so small a cell makes it too deep"}]}}, "DD-RSH-CAM": {"method": {"name": "DD-RSH-CAM supercell at one k-point, with the atoms relaxed from where r²SCAN left them after a search in PBEsol, and corrected for its size, with r²SCAN's changes of energy in a larger supercell of 96 atoms at four k-points", "program": "Our DFT code, after the semilocal runs in VASP 6.6.1, with our own scripts for the search, the relaxations and the size correction", "known_error": "As it's run here, 20 levels of single acceptors were 0.53 eV from measured ones on average, or 122% of their mean depth, and mostly too deep. We count that as a miss. It gave no value for 4 more, which may be the harder ones. The tests of the method as it's run here weren't blind: the calculation, and our rules for which values count, were refined after results on those cases had been seen, though nothing was fitted to them."}, "values": {"host_band_gap_eV": 2.01, "stable_charges": [0, -1], "transition_levels": [{"charges": "0/-1", "above_valence_band_eV": 0.37, "below_conduction_band_eV": 1.64, "doubt": "Its hole may be widely spread, which in so small a cell makes it too deep"}]}}}, "agreement": "The functionals r²SCAN, HSE06 and DD-RSH-CAM agree that this defect can turn negative (an acceptor level), and that it is stable at a charge of 0 and −1. A level counts here however deep it is, and needn't dope the crystal. The one level that can be compared is (0/−1): r²SCAN, HSE06 and DD-RSH-CAM put it 2%, 15% and 18% of the way up their gaps, and differ by 16% of the gap. In r²SCAN it is taken as shallow, with a hydrogen-like model's depth. These results aren't independent: the hybrids start from r²SCAN's structures and spins, or from each other's, and try no other charge, and r²SCAN takes HSE06's band edges.", "formation_energy_from_the_elements_in_mid_gap": {"about": "The guest comes from its element at 0 K, and any atom that it replaces returns to its own, so no compound limits their chemical potentials. The Fermi level is in the middle of HSE06's gap, and each method has its own lowest charge there. The elements have r²SCAN's structures and magnetic orders in each method, but for weak moments and moves worth under 0.05 eV, and any change that r²SCAN found in a larger supercell is added in each. Unless it's noted otherwise, the r²SCAN and rev-vdW-DF2 values are VASP's, shifted by our DFT code's difference from it on single points in r²SCAN. The HSE06 value comes from the same code and supercells as its levels, with no dispersion forces. The rev-vdW-DF2 value comes from single points in VASP on r²SCAN's structures and spins, at each charge within 0.5 eV of the lowest in r²SCAN. HSE06's and rev-vdW-DF2's formation energies haven't been checked against measurements.", "r²SCAN": {"program": "VASP, shifted towards our DFT code", "charge": -1, "energy_eV": 0.79}, "HSE06": {"program": "our DFT code", "charge": -1, "energy_eV": 0.89, "by_charge_with_fermi_level_at_valence_band_top_eV": {"0": 1.53, "−1": 1.81}}, "rev-vdW-DF2": {"program": "VASP, shifted towards our DFT code", "charge": -1, "energy_eV": 0.85}, "agreement": {"on_the_sign": "they agree", "spread_eV": 0.1, "spread_as_percent_of_the_mean_size": 12}}, "explaining_quantities": {"about": "These are for the first supercell, and the charges that came out stable, except those whose energy is only an estimate. Each functional relaxes from the last one's structure, and stops once it's predicted to gain under 8 meV more (16 in r²SCAN, after its first step), so distances may be a few hundredths of an Å off its own minimum, or still the last one's. One k-point can split bonds that should be equal, by as much as 6% for a soft centre in a narrow gap, and so a splitting of that size doesn't show a real distortion. A guest's move off its site may be false too. Orbitals are Kohn–Sham ones at the supercell's one k-point, which misses the band edges, and count from that functional's own valence-band top with no correction for the cell's charge, so they aren't transition levels. The nearest atoms needn't all be bonded.", "host_band_edges_on_r²SCAN's_structure_with_the_mean_potentials_aligned": {"r²SCAN": {"valence_band_top_eV": 0.0, "conduction_band_bottom_eV": 1.45}, "HSE06": {"valence_band_top_eV": -0.2, "conduction_band_bottom_eV": 1.65}}, "host_static_permittivity_in_r²SCAN_principal_values": [11.8, 11.8, 11.8], "r²SCAN": {"moments_and_shares": "within VASP's atomic spheres", "nearest_atoms_of_the_replaced_atom_Å": {"As": [2.46, 2.46, 2.46, 2.46]}, "by_charge": {"-1": {"nearest_atoms_Å": {"As": [2.6, 2.6, 2.6, 2.6]}, "guest_off_its_site_Å": 0.01, "largest_move_of_a_host_atom_Å": 0.15, "the_cell's_moment_μB": 0, "highest_filled_orbital": {"eV": 0.07, "percent_on_the_guest": 5}, "lowest_empty_orbital": {"eV": 2.2, "percent_on_the_guest": 1}}}}, "HSE06": {"moments_and_shares": "Hirshfeld's and Voronoi's, in our DFT code", "nearest_atoms_of_the_replaced_atom_Å": {"As": [2.46, 2.46, 2.46, 2.46]}, "by_charge": {"0": {"nearest_atoms_Å": {"As": [2.58, 2.58, 2.62, 2.63]}, "guest_off_its_site_Å": 0.01, "largest_move_of_a_host_atom_Å": 0.17, "the_cell's_moment_μB": 1, "moment_on_the_guest_μB": 0.05, "highest_filled_orbital": {"eV": -0.06, "percent_on_the_guest": 3}, "lowest_empty_orbital": {"eV": 0.34, "percent_on_the_guest": 5}}, "-1": {"nearest_atoms_Å": {"As": [2.58, 2.59, 2.59, 2.59]}, "guest_off_its_site_Å": 0.01, "largest_move_of_a_host_atom_Å": 0.13, "the_cell's_moment_μB": 0, "highest_filled_orbital": {"eV": 0.02, "percent_on_the_guest": 4}, "lowest_empty_orbital": {"eV": 2.56, "percent_on_the_guest": 1}}}}, "DD-RSH-CAM": {"moments_and_shares": "Hirshfeld's and Voronoi's, in our DFT code", "nearest_atoms_of_the_replaced_atom_Å": {"As": [2.46, 2.46, 2.47, 2.47]}, "by_charge": {"0": {"nearest_atoms_Å": {"As": [2.59, 2.59, 2.63, 2.64]}, "guest_off_its_site_Å": 0.01, "largest_move_of_a_host_atom_Å": 0.17, "the_cell's_moment_μB": 1, "moment_on_the_guest_μB": 0.04, "highest_filled_orbital": {"eV": -0.05, "percent_on_the_guest": 3}, "lowest_empty_orbital": {"eV": 0.5, "percent_on_the_guest": 5}}, "-1": {"nearest_atoms_Å": {"As": [2.59, 2.59, 2.59, 2.59]}, "guest_off_its_site_Å": 0.01, "largest_move_of_a_host_atom_Å": 0.13, "the_cell's_moment_μB": 0, "highest_filled_orbital": {"eV": 0.03, "percent_on_the_guest": 4}, "lowest_empty_orbital": {"eV": 2.62, "percent_on_the_guest": 1}}}}}, "structure": {"host": {"relaxed_in": "r²SCAN", "relaxed_by": "our DFT code", "cell": {"a": 4.014, "c": 5.669}, "sites": [["Ga", "1a", 0, 0, 0], ["Al", "1c", 0.5, 0.5, 0.5], ["As", "2g", 0, 0.5, 0.2507]], "starting_structure": "an ordered model of a disordered alloy, made by putting other elements into a structure from the Materials Project or the Crystallography Open Database and relaxing it with the learned potential PET-OMat"}, "defect_in_r²SCAN": {"supercell_vectors_Å": [[-4.014, -8.028, -5.669], [4.014, -8.028, 5.669], [-8.028, 4.014, 5.669]], "the_16_nearest_atoms_from_the_guest_by_charge_Å": {"-1": [["As", -2.12, -0.01, -1.51], ["As", 0.01, 2.11, 1.52], ["As", 0.0, -2.11, 1.52], ["As", 2.12, 0.01, -1.51], ["Ga", 0.0, -4.01, 0.03], ["Ga", -0.02, 4.01, 0.03], ["Ga", 4.03, 0.01, -0.01], ["Al", 2.04, -2.0, -2.85], ["Al", 2.03, 2.01, -2.85], ["Ga", -4.04, 0.0, -0.04], ["Al", -2.05, 1.99, -2.85], ["Al", -2.04, -2.0, -2.85], ["Al", -2.0, 2.04, 2.85], ["Al", -2.01, -2.03, 2.86], ["Al", 2.0, -2.04, 2.86], ["Al", 2.0, 2.05, 2.86]]}}}, "notes": {"on all the methods": ["Charges from +1 to −1 were calculated, in a supercell of 48 atoms whose images lie 10.6 Å apart. There, at one mean-value k-point, away from Γ, VASP relaxed 13 defect structures with PBEsol, and then, with r²SCAN, the best at each charge that the defect held. A relaxation stops, often at its first step in the second functional, once it is predicted to gain under 4 meV more in the first or 8 meV in the second (16 after its first step), and that gain is counted. One that runs out of steps may have up to 50 meV left. The size correction (after Kumagai and Oba) uses a static permittivity of 11.8. Of the structures in PBEsol, 4 began from random distortions, at a charge of −1. Where PBEsol left other forms near the best there, the lowest few were relaxed in r²SCAN too. That stage found no clearly lower state that is counted.", "Only the nearest neighbours are listed, so longer bonds may be left out.", "Every value leaves out spin–orbit coupling, which in r²SCAN narrows the host's gap by 0.10 eV (7%).", "The host was relaxed with its symmetry kept. On a coarser k-mesh that both codes took, VASP's gap with the supercell's PAW files differs from our DFT code's in HSE06 by −0.003 eV (−0.2%), and in DD-RSH-CAM by −0.003 eV (−0.2%).", "DD-RSH-CAM's share of exact exchange comes from the electronic permittivity in r²SCAN, and wasn't made self-consistent. Fitted to the screening in the random-phase approximation on r²SCAN's bands, its inverse range is 1.20 Å⁻¹.", "The search can still miss a lower structure. In 91 settled defects of a random sample, twelve further random starting structures at each charge that they held lowered the least energy at some Fermi level by over 0.1 eV in 11, in r²SCAN's first supercell. The median of those falls was 0.4 eV (17% of the gap), and the largest 1.9 eV. Counting unstable charges too, 27 of 424 states fell by over 0.1 eV. This record's values include no such further random structures.", "To scale any error here, 0.1 eV is 5.4% of this crystal's gap in HSE06. The tests and other runs of ours that the methods' notes cite mostly used earlier builds of the programs."], "on r²SCAN": ["Aligned by the mean electrostatic potential, HSE06's valence-band top lies 0.20 eV below r²SCAN's, and its conduction-band bottom 0.19 eV above r²SCAN's, whose gap is 1.45 eV with the supercell's settings. Unless it is said below, a deep level stays put while those edges move, so its depth changes by that edge's shift.", "With r²SCAN, VASP also relaxed the states that are stable or nearly so in a larger supercell, of 96 atoms whose images lie 13.9 Å apart, and corrected them likewise. That changed their energies by −0.01 eV at −1. In that cell they and the perfect crystal were last relaxed with four k-points in place of one, which by itself changed their energies by up to 0.01 eV. The results include those changes, while the structures are the first cell's. Any other charge takes the change of the nearest one that was repeated. Counting from the valence-band top, the first cell alone gave (0/−1) shallow, about 0.038 eV from the valence-band top by a hydrogen-like model.", "The level (0/−1) is shallow: no deeper state of its hole was found by a search that began in PBEsol, and a hydrogen-like model with a calculated band mass of 0.39 free-electron masses binds it by roughly 0.038 eV.", "At a charge of −1, it has 4 As at 2.60 Å, where Ga had 4 As at 2.46 Å.", "These energies put the crystal 4 meV per atom above its competing phases of other formulas, which is within the functional's error, so it is taken as level with them, which narrows the chemical potentials' range or fixes them.", "With the Fermi level less than 0.70 eV below the conduction-band bottom its energy is below zero, so it would form until it had pushed the Fermi level back.", "The chemical potentials rest on energies at 0 K in r²SCAN, by our DFT code, of the elements, the host and any competing phases, each relaxed within its symmetry and searched for lower magnetic states in small cells. Those phases were picked from lists of known and predicted crystals by earlier calculations and learned potentials' estimates, so one may have been missed. Unmeasured cells that seem to be only the host with a little of the guest weren't counted."], "on HSE06": ["Our DFT code then relaxed the perfect cell and two of the defect's structures in HSE06, on the same lattice. The perfect cell's atoms hardly moved. The valence-band top and the gap of 1.85 eV are HSE06's by our DFT code for the crystal's own cell, whose atoms were relaxed likewise, but on a k-mesh and with its symmetry kept. That hardly changed the gap.", "A carrier is widely spread in the hybrid. In so small a cell such a hole's exchange with itself and the size correction tend to make its level too deep, and it may really be shallow.", "At each structure's end our DFT code searched for a lower electronic state, with the net spin free. The atoms were held in that search, so it can miss a state that is lower only once they have moved. For the states that count it found none more than 0.03 eV lower.", "With r²SCAN, VASP also relaxed the states that are stable or nearly so in a larger supercell, of 96 atoms whose images lie 13.9 Å apart, and corrected them likewise. That changed their energies by −0.01 eV at −1. In that cell they and the perfect crystal were last relaxed with four k-points in place of one, which by itself changed their energies by up to 0.01 eV. HSE06 wasn't run in that cell, and its energies at those charges are given the same changes. Any other charge takes the change of the nearest one that was repeated.", "As the Fermi level rises through the gap, the defect's charge goes from 0 to −1. (0/−1) lies 0.28 eV above the valence-band top and 1.56 eV below the conduction-band bottom. No positive state was found to be stable in the gap.", "Counting from the valence-band top, the study from r²SCAN's energies, in the same gap, has (0/−1) shallow, about 0.038 eV from the valence-band top by a hydrogen-like model.", "At a charge of −1, it has 4 As at 2.59 Å, where Ga had 4 As at 2.46 Å. At a charge of 0, with one unpaired electron and 40% of the atoms' spin on four As, it has 4 As at 2.58 to 2.63 Å, where Ga had 4 As at 2.46 Å.", "The defect's own relaxation in HSE06 gained 0.01 eV at 0 and 0.00 eV at −1. At a charge of 0 a carrier has a wide orbital, which in so small a cell gains up to 0.12 eV too much by exchange with itself, so it may be bound that much less.", "The following capture's numbers are only for information, and aren't settled, since a carrier has a wide orbital, which so small a cell confines. At a charge of 0 the defect can capture an electron from the conduction-band bottom, which frees 1.56 eV. The atoms then move, by 1.0 amu^½ Å in mass-weighted distance, and give 0.09 eV to phonons, so the emission peaks at 1.47 eV. Of that relaxation, 0.03 eV is the correction for the cell's size, mostly for the ions' polarisation beyond it. The motion and its forces are only those within the cell. They relax too little within the cell for the phonons' energy to be told from noise, but by a classical estimate the band is 0.16 eV wide at half its height at 300 K. As it came, that energy is 31 meV, for a Huang–Rhys factor of 2.9, which is only for information. The two states' parabolas cross 6.0 eV up, which is the classical barrier to capture without light. Any error in HSE06's gap passes into these energies."], "on DD-RSH-CAM": ["Our DFT code then relaxed the perfect cell and two of the defect's structures in DD-RSH-CAM, on the same lattice. The perfect cell's atoms moved by up to 0.01 Å, which gained 0.01 eV, and the defect's structures were given the same moves beforehand. The valence-band top and the gap of 2.01 eV are DD-RSH-CAM's by our DFT code for the crystal's own cell, whose atoms were relaxed likewise, but on a k-mesh and with its symmetry kept. That narrowed the gap by 0.01 eV. DD-RSH-CAM's share of exact exchange falls from 100% at short range to 10% at long range, which is the inverse of the crystal's electronic permittivity, and is half way between at 0.4 Å.", "A carrier is widely spread in the hybrid. In so small a cell such a hole's exchange with itself and the size correction tend to make its level too deep, and it may really be shallow.", "At each structure's end our DFT code searched for a lower electronic state, with the net spin free. The atoms were held in that search, so it can miss a state that is lower only once they have moved. For the states that count it found none more than 0.03 eV lower.", "With r²SCAN, VASP also relaxed the states that are stable or nearly so in a larger supercell, of 96 atoms whose images lie 13.9 Å apart, and corrected them likewise. That changed their energies by −0.01 eV at −1. In that cell they and the perfect crystal were last relaxed with four k-points in place of one, which by itself changed their energies by up to 0.01 eV. DD-RSH-CAM wasn't run in that cell, and its energies at those charges are given the same changes. Any other charge takes the change of the nearest one that was repeated.", "As the Fermi level rises through the gap, the defect's charge goes from 0 to −1. (0/−1) lies 0.37 eV above the valence-band top and 1.64 eV below the conduction-band bottom. No positive state was found to be stable in the gap.", "Counting from the valence-band top, the study from r²SCAN's energies, in HSE06's gap of 1.8 eV, has (0/−1) shallow, about 0.038 eV from the valence-band top by a hydrogen-like model.", "At a charge of −1, it has 4 As at 2.59 Å, where Ga had 4 As at 2.46 Å. At a charge of 0, with one unpaired electron and 35% of the atoms' spin on three As, it has 4 As at 2.59 to 2.64 Å, where Ga had 4 As at 2.46 Å.", "The defect's own relaxation in DD-RSH-CAM gained 0.01 eV at 0 and 0.01 eV at −1. At a charge of 0 a carrier has a wide orbital, which in so small a cell gains up to 0.19 eV too much by exchange with itself, so it may be bound that much less.", "The following capture's numbers are only for information, and aren't settled, since a carrier has a wide orbital, which so small a cell confines. At a charge of 0 the defect can capture an electron from the conduction-band bottom, which frees 1.64 eV. The atoms then move, by 1.0 amu^½ Å in mass-weighted distance, and give 0.09 eV to phonons, so the emission peaks at 1.56 eV. Of that relaxation, 0.03 eV is the correction for the cell's size, mostly for the ions' polarisation beyond it. The motion and its forces are only those within the cell. They relax too little within the cell for the phonons' energy to be told from noise, but by a classical estimate the band is 0.16 eV wide at half its height at 300 K. As it came, that energy is 31 meV, for a Huang–Rhys factor of 2.9, which is only for information. The two states' parabolas cross 6.8 eV up, which is the classical barrier to capture without light. Any error in DD-RSH-CAM's gap passes into these energies."]}, "run_times": ["HSE06 single point, with a search for lower states, in our DFT code, 2 runs (48 atoms): 77 to 100 s each on 8 vCPUs (AMD EPYC).", "HSE06 relaxation, with a search for lower states, in our DFT code, 3 runs (48 atoms): 65 to 365 s each on 8 vCPUs (AMD EPYC, Intel Xeon).", "HSE06 band edges of the host in our DFT code (4 atoms): 5 s on 16 vCPUs (AMD EPYC).", "HSE06 relaxation of the host's own cell in our DFT code (4 atoms): 9 s on 8 vCPUs (AMD EPYC).", "HSE06 band edges of the host in our DFT code (4 atoms): 15 s on 8 vCPUs (Intel Xeon).", "DD-RSH-CAM single point, with a search for lower states, in our DFT code, 2 runs (48 atoms): 83 to 183 s each on 8 vCPUs (AMD EPYC).", "DD-RSH-CAM relaxation, with a search for lower states, in our DFT code, 3 runs (48 atoms): 120 to 986 s each on 8 vCPUs (AMD EPYC, Intel Xeon).", "DD-RSH-CAM band edges of the host in our DFT code (4 atoms): 6 s on 16 vCPUs (AMD EPYC).", "DD-RSH-CAM relaxation of the host's own cell in our DFT code (4 atoms): 11 s on 8 vCPUs (AMD EPYC).", "DD-RSH-CAM band edges of the host in our DFT code (4 atoms): 22 s on 8 vCPUs (Intel Xeon).", "HSE06 single point of a reference in our DFT code, 2 runs (2 to 4 atoms): 17 to 23 s each on 8 vCPUs (AMD EPYC).", "r²SCAN single point, with a search for lower states, in our DFT code, 2 runs (48 atoms): 27 to 60 s each on 8 vCPUs (AMD EPYC).", "r²SCAN single point of a reference in our DFT code, 2 runs (2 to 4 atoms): 4 to 5 s each on 8 vCPUs (AMD EPYC)."]}